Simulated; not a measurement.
{"formula": "BiOCl", "space_group": "P4/nmm", "property": "point defect", "of": {"defect": "V on Bi's site"}, "method": {"name": "r²SCAN+rVV10 supercell at one k-point, searched from several starting structures in PBEsol, relaxed in VASP, given its energies by single points in our DFT code, corrected for its size, and set against HSE06's band edges", "program": "VASP 6.6.1 for the supercells' structures, with our DFT code for their energies, our DFT code for the band edges and the permittivity, and pydefect 0.10.1 for the correction", "known_error": "Twenty-nine levels of Ti to Cu, nearly all in tetrahedral semiconductors, were 0.2 eV from measured ones on average, but both in gaps of over 3.5 eV were 0.8 too high; formation energies were 0.5 eV off for Schottky and Frenkel pairs, nearly all in halides, and a like calculation of neutral oxygen vacancies was 0.8 eV off. All those tests but the oxygen vacancies' had VASP's energies for the supercells, and not our DFT code's. The cells weren't relaxed again in our DFT code, which would usually change the energies only slightly. A capture's relaxation and emission peak are more sensitive to that."}, "notes": ["Charges from +3 to −2 were calculated, in a supercell of 48 atoms whose images lie 10.7 Å apart. There, at one mean-value k-point, away from Γ, VASP relaxed 27 defect structures with PBEsol, and then, with r²SCAN+rVV10, the best at each charge that the defect held. A relaxation stops, often at its first step in the second functional, once it is predicted to gain under 4 meV more in the first or 8 meV in the second, and that gain is counted. One that runs out of steps may have up to 50 meV left. The size correction (after Kumagai and Oba) uses a static permittivity of 12 to 59 by axis.", "Where V has a partly filled d or f shell, its levels are less sure, since r²SCAN misplaces such a shell.", "The remaining notes are on the crystal's structure and ground state.", "Without spin–orbit coupling, a wide gap in r²SCAN+rVV10 of an oxide of Bi is typically within about 10% of the measured edge of absorption.", "With spin–orbit coupling a gap in r²SCAN+rVV10 is usually too narrow, so it needn't be nearer the real one than the gap without."], "caution": "Some of these results are doubtful; see the notes after them.", "structure": {"origin_choice": 2, "cell": {"a": 3.887, "c": 7.377}, "sites": [["Bi", "2c", 0.25, 0.25, 0.17], ["O", "2a", 0.75, 0.25, 0], ["Cl", "2c", 0.25, 0.25, 0.6492]], "relaxed_in": "r²SCAN+rVV10", "starting_structure": "a measured one from the Crystallography Open Database"}, "values": {"host_band_gap_eV": 3.58, "stable_charges": [2, 1, 0, -1], "transition_levels": [{"charges": "+2/+1", "above_valence_band_eV": 1.4, "below_conduction_band_eV": 2.18}, {"charges": "+1/0", "above_valence_band_eV": 1.75, "below_conduction_band_eV": 1.83}, {"charges": "0/-1", "above_valence_band_eV": 3.21, "below_conduction_band_eV": 0.37}], "formation_energy_with_fermi_level_at_valence_band_top_eV": {"+3": -1.62, "+2": -1.89, "+1": -0.49, "0": 1.26, "-1": 4.47}, "formation_energy_with_fermi_level_in_mid_gap_eV": 1.26, "growth_for_these_energies": {"favours_the_defect": "most", "chemical_potentials_from_elements_at_0_K_eV": {"V": -2.47, "Bi": 0.0}, "in_equilibrium_with": ["elemental Bi", "solid BiCl₃ from our own calculations", "solid V₃O₅ from the Materials Project"]}, "unpaired_electrons": {"+2": 0, "+1": 1, "0": 2, "-1": 3}, "capture_of_a_carrier": {"charge_before": 1, "captures": "electron", "zero_phonon_line_eV": 1.83, "relaxation_energy_eV": 1.01, "mean_phonon_energy_meV": 49, "huang_rhys_factor": null, "classical_barrier_to_nonradiative_capture_eV": 0.16, "emission_peak_if_radiative_eV": 0.81, "emission_width_at_300_K_eV": 0.61}}, "ground_state": {"method": "r²SCAN+rVV10", "program": "our DFT code", "energy_above_hull_meV_per_atom": 0, "magnetic_order": "none"}, "notes_on_the_results": {"notes": ["Aligned by the mean electrostatic potential, HSE06's valence-band top lies 0.43 eV below r²SCAN+rVV10's, and its conduction-band bottom 0.18 eV above r²SCAN+rVV10's, whose gap is 2.96 eV with the supercell's settings. These values leave out spin–orbit coupling, which narrows the ground state's gap by 0.33 eV. Unless it is said below, a deep level stays put while those edges move, so its depth changes by that edge's shift.", "The formation energies and levels are from single points in our DFT code with r²SCAN+rVV10, at the same k-point, on the structures that VASP relaxed: the perfect cell's and the defect's at charges of +3, +2, +1, 0 and −1. The elements' energies are our DFT code's too, as the chemical potentials are. The structures, the spins, the orbitals that decide which states count and the relaxation that follows a capture are VASP's. So are r²SCAN's own gap and band edges above. Any other structure's energy is VASP's, plus the two codes' difference at the nearest of those charges.", "At a charge of +2, it has 4 O at 1.90 Å and 2 Cl at 2.39 Å, where Bi had 4 O at 2.31 Å and 4 Cl at 3.05 Å (of which 2 Cl are now 3.53 Å away), and lies 0.6 Å off the site, and 2 Cl atoms have moved 1.1 Å towards the defect's site. At a charge of +1, with one unpaired electron and 84% of the atoms' spin on one V, it has 4 O at 1.96 Å and 2 Cl at 2.45 Å, where Bi had 4 O at 2.31 Å and 4 Cl at 3.05 Å (of which 2 Cl are now 3.46 Å away), and lies 0.6 Å off the site, and 2 Cl atoms have moved 1.0 Å towards the defect's site. At a charge of 0, with two unpaired electrons and 92% of the atoms' spin on one V, it has 4 O at 1.99 to 2.05 Å and 1 Cl at 2.53 Å, where Bi had 4 O at 2.31 Å and 4 Cl at 3.05 Å (of which 3 Cl are now 3.28 to 3.45 Å away), and lies 0.5 Å off the site, and one Cl atom has moved 0.7 Å towards the defect's site. At a charge of −1, with three unpaired electrons and 92% of the atoms' spin on one V, it has 4 O at 2.06 to 2.13 Å and 1 Cl at 3.22 Å, where Bi had 4 O at 2.31 Å and 4 Cl at 3.05 Å (of which 3 Cl are now 3.28 to 3.31 Å away), and lies 0.5 Å off the site.", "At a charge of +1 the defect can capture an electron from the conduction-band bottom, which frees 1.83 eV. The atoms then move, by 7.6 amu^½ Å in mass-weighted distance, and give 1.01 eV to phonons, so the emission peaks at 0.81 eV. Of that relaxation, 0.30 eV is the correction for the cell's size, mostly for the ions' polarisation beyond it. The motion and its forces are only those within the cell. By the forces that set off that motion, the phonons' mean energy is 49 meV, and so the Huang–Rhys factor is 21. That makes the band 0.53 eV wide at half its height in the cold, and 0.61 eV at 300 K. The two states' parabolas cross 0.16 eV up, which is the classical barrier to capture without light. Any error in HSE06's gap passes into these energies. Stiff modes rule the phonons' mean energy, and far softer ones the atoms' motion, so that Huang–Rhys factor can't be trusted. This isn't the light of a transition within V's own d or f shells, which wasn't calculated. In our tests in GaN, this method's emission peaks were 0.15 to 0.9 eV too low.", "Cl₂ and O₂ are taken as no richer than at 1000 K and 1 bar, and all else is at 0 K. With the Fermi level less than 0.94 eV above the valence-band top its energy is below zero, so it would form until it had pushed the Fermi level back.", "At a charge of +3, where it isn't stable, the last carriers may be the band's own, which only so small a cell holds near the defect. Only the nearest neighbours are listed, so longer bonds may be left out. In such a compound of Bi, HSE06's gap may be too wide as well as too narrow, and the levels' depths err with it. The edges' error also passes into the formation energies of charged states, and of those with a shallow or localised carrier."]}, "run_times": {"this_property": ["Our DFT code, r²SCAN single point, 2 runs (6 atoms): 3 s (72 k-points) and 6 s (384 k-points) on 4 vCPUs (AMD EPYC).", "Our DFT code, r²SCAN single point with band energies, 4 runs (6 atoms, 72 k-points): from 4 s (bands at 10 k-points) to 7 s (bands at 51 k-points) on 4 vCPUs (AMD EPYC), summing to 22 s.", "Our DFT code, HSE06 single point with band energies (6 atoms, 75 k-points, bands at 4 k-points): 16 s on 16 vCPUs (AMD EPYC).", "Our DFT code, r²SCAN single point with band energies (6 atoms, 216 k-points, bands at 4 k-points): 6 s on 4 vCPUs (AMD EPYC).", "Our DFT code, r²SCAN DFPT Γ-point phonons, permittivity and Born charges with their ground state (6 atoms, 72 k-points, further k-points of its own for the field's response): 26 s on 4 vCPUs (AMD EPYC).", "Our DFT code, r²SCAN DFPT Γ-point phonons with their ground state (6 atoms, 300 k-points): 18 s on 16 vCPUs (AMD EPYC).", "pydefect, finite-size charge corrections, 27 runs: 2 to 4 s each on 4 vCPUs (AMD EPYC), summing to 59 s.", "Our DFT code, r²SCAN+rVV10 single point, 6 runs (48 atoms, 1 k-point): from 35 s (charged cell) to 83 s (spin-polarised, charged cell) on 4 vCPUs (Intel Xeon), summing to 6.3 min.", "Our DFT code, r²SCAN+rVV10 single point with band energies (6 atoms, 216 k-points, bands at 4 k-points): 13 s on 4 vCPUs (Intel Xeon).", "Its runs, timed or not, include those on the perfect crystal, and any on an element, but not those behind its hull of competing phases."]}}